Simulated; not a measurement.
{"formula": "Y4IrAg3", "space_group": "R-3m", "property": "optical response and colour of a metal", "method": {"name": "r²SCAN", "program": "dft", "known_error": "In our tests on 21 metals, its reflectance near 633 nm missed the measured one by 4 percentage points in the median, but by 19 to 28 in copper, TiN and AuAl₂, and in an earlier test by 38 in VN."}, "notes": ["The spectrum is that of independent particles, without local fields or spin–orbit coupling. The free electrons' damping isn't calculated, but taken as 0.1 eV. The transitions between bands are smeared by 0.1 eV, and their lifetimes, which would smooth peaks and dips, are left out.", "A reflectance is a flat surface's at normal incidence, and the colour is that of its mirror reflection in daylight. They and ε are means over polarisations. The film is free-standing and has that mean ε, and the sunlight is AM1.5G. The sphere is far smaller than the wavelength, and a value for a range is a mean over photon energy.", "r²SCAN puts the filled d bands of Ag too high, so any transitions from them begin too low, in a true metal by some tenths of an eV.", "The lowest plasmon is taken as the first energy at which ε₁ rises through zero with an ε₂ under 2, or under 5 if that zero is sharp. The strongest peak of energy loss can lie far higher. Over 8 eV ε₁ often grazes zero, so the plasmon can be many eV wide, and another zero could have counted. Its energy hasn't been tested against measurement."], "structure": {"cell": {"a": 5.056, "c": 24.624}, "sites": [["Y", "6c", 0, 0, 0.1181], ["Y", "6c", 0, 0, 0.3693], ["Ir", "3a", 0, 0, 0], ["Ag", "3b", 0, 0, 0.5], ["Ag", "6c", 0, 0, 0.2444]], "relaxed_in": "r²SCAN", "starting_structure": "a guess, made by putting other elements into another crystal's structure, and relaxing or resizing it with learned potentials"}, "values": {"unscreened_plasma_energy_of_free_electrons_eV": 4.51, "least_unscreened_plasma_energy_over_polarisations_eV": 4.33, "polarisation_of_plasmon_and_onset": "none, as they are those of the mean ε", "lowest_plasmon_eV": 11.82, "interband_onset_eV": null, "reflectance_percent": {"450 nm": 35, "550 nm": 40, "633 nm": 49, "650 nm": 51}, "permittivity_at_633_nm": {"ε1": -3.2, "ε2": 8.3}, "interband_ε2": {"0.5 eV": 62, "0.75 eV": 40, "1 eV": 22, "1.25 eV": 14, "1.5 eV": 12, "2 eV": 7.9, "3 eV": 8.4, "5 eV": 7.7}, "plasmonic_quality_−ε1/ε2_at_633_nm": 0.39, "colour_CIELAB": {"L*": 70, "a*": 7, "b*": 7, "C*": 9}, "sunlight_absorbed_by_an_opaque_piece_percent": 42, "daylight_through_a_10_nm_film_percent": 48, "width_of_hyperbolic_range_eV": 0.0, "absorption_of_a_small_sphere_in_water_um2_per_um3": {"400 to 700 nm": 26, "700 to 1350 nm": 7.9}, "mean_interband_ε2_from_800_to_2500_nm": 27}, "ground_state": {"method": "r²SCAN", "program": "dft", "energy_above_hull_meV_per_atom": 0, "magnetic_order": "none"}, "notes_on_the_results": {"notes": ["The free electrons' plasma energy is 4.51 eV (4.6 across c and 4.3 along c). The mean ε₁ first rises through zero at 2.34 eV, but with an ε₂ of 7.5 that is too damped to count as a plasmon. The lowest zero that is sharp, or has little loss, is the plasmon at 11.82 eV.", "Up to 8 eV, the mean ε₂ of the transitions between bands has a local peak of 9.9 at 4.6 eV. It is already over 1 at 0.3 eV, the lowest energy that is looked at, so no onset is given. A clear window, in which it stays under 1 just above the plasmon, is looked for only where the plasmon lies under 5 eV.", "The absorption of a small sphere of it in water has no strong, clear peak between 0.5 and 5 eV, but rises to 61 μm² per μm³ by 5 eV. The sphere's plasmon needs ε₁ near −3.5 and a small ε₂.", "From 3.18 eV to 3.35 eV, ε₁ is negative for one polarisation and positive for another, and that is the widest of several such stretches. But to count as hyperbolic it has to be larger in size than ε₂ in both, and no such range is 0.05 eV wide. Within that stretch it comes nearest at 3.24 eV, where ε is 1.4 + 8.1i across c and −0.26 + 9.3i along c."]}, "run_times": {"this_property": ["r²SCAN single point with independent-particle optics (8 atoms, 392 k-points, 137 bands, k·p interpolation between the k-points): 95 s on 4 vCPUs (AMD EPYC)."]}}